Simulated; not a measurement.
{"formula": "K2Bi8Se13", "space_group": "C2/m", "property": "refractive index and optical absorption", "method": {"name": "r²SCAN with spin–orbit coupling, by independent particles, with the shift that would give HSE06's gap without the coupling, and without excitons, local fields or phonons", "program": "dft", "known_error": "In our tests it missed 15 measured gaps of compounds of Tl, Pb or Bi by 0.4 eV on average, mostly too low, and eight refractive indices were 4% too high."}, "notes": ["Each transition is smeared by 0.1 eV, which limits how well an onset is placed.", "The remaining notes are on the crystal's structure and ground state.", "Without spin–orbit coupling, the gap in r²SCAN+rVV10 of a compound of Pb, Bi or Po can be far wider than the real one, as it is in PbTe and Bi₂Te₃.", "With spin–orbit coupling a gap in r²SCAN+rVV10 is usually too narrow, so it needn't be nearer the real one than the gap without."], "caution": "The crystal's structure or ground state is in some doubt; see the notes after the results.", "structure": {"cell": {"a": 27.205, "b": 4.165, "c": 12.14, "beta": 91.83}, "sites": [["K", "4i", 0.4135, 0, 0.4488], ["Bi", "4i", 0.0751, 0, 0.2057], ["Bi", "4i", 0.1888, 0, 0.9532], ["Bi", "4i", 0.2813, 0, 0.6329], ["Bi", "4i", 0.4411, 0, 0.121], ["Se", "2a", 0, 0, 0], ["Se", "4i", 0.111, 0, 0.7706], ["Se", "4i", 0.1405, 0, 0.3827], ["Se", "4i", 0.2544, 0, 0.1431], ["Se", "4i", 0.2915, 0, 0.4114], ["Se", "4i", 0.3703, 0, 0.929], ["Se", "4i", 0.4819, 0, 0.6975]], "relaxed_in": "r²SCAN+rVV10", "starting_structure": "a calculated one from the Materials Project"}, "values": {"refractive_index_at_long_wavelengths": 3.89, "electronic_permittivity": 15.1, "refractive_index_at_589_nm": 4.58, "refractive_index_at_589_nm_by_polarisation": {"at 28° from c": 4.29, "along b": 4.69, "at 26° from a": 4.76}, "birefringence_at_long_wavelengths": 0.447, "birefringence_at_589_nm": 0.468, "abbe_number": null, "onset_of_direct_absorption_at_1_per_μm_eV": 0.96, "onset_above_band_gap_eV": 0.21, "onset_of_direct_absorption_at_10_per_μm_eV": 1.58, "direct_absorption_at_589_nm_per_μm": 42, "efficiency_of_an_ideal_solar_cell_0.5_μm_thick_by_direct_absorption_percent": 21.2}, "ground_state": {"method": "r²SCAN+rVV10", "program": "dft", "energy_above_hull_meV_per_atom": 0, "magnetic_order": "none"}, "notes_on_the_results": {"notes": ["Every transition is moved up by 0.22 eV, which without the coupling would make the least direct gap 1.47 eV, as in HSE06. The coupling narrows r²SCAN's least direct gap by 0.56 eV, to 0.69 eV, which the shift makes 0.91 eV. It narrows r²SCAN's band gap by 0.55 eV, and the same change turns the 1.30 eV in HSE06 into 0.74 eV.", "The polarisations' onsets lie close together: their spread, from where one reaches 1 per μm to where all do, is 0.05 eV.", "Up to 8 eV, the mean ε₂, smoothed by 0.1 eV, has a peak of 20 at 2.5 eV.", "Light of 589 nm lies above the direct gap, so the index there is the real part of a complex one, which we haven't tested and which can change fast with the wavelength. The mean index doesn't rise from 656 nm to 486, where it is 4.96 and 4.03, so it has no Abbe number.", "Sunlight (AM1.5G) offers 58.0 mA/cm² above the band gap of 0.74 eV, of which a film 500 nm thick on a mirror, with no reflection at its front, absorbs 49.9 by direct transitions. With only the radiative loss of a perfect absorber with that gap, a film's efficiency would be 21.2%.", "Without the coupling, by the same functional and shift, absorption would reach 1 per μm at 1.64 eV, which is 0.34 eV above its band gap of 1.30 eV; the spread between polarisations would be 0.25 eV; at 589 nm the absorption would be 8.6 per μm and the index 4.82; a film's efficiency would be 23.2%.", "The remaining notes are on the crystal's structure and ground state.", "Learned potentials relaxed some other structures of this formula and put them higher, and DFT didn't calculate them, so one may still be lower.", "The ground state's band edges weren't searched for again with spin–orbit coupling, so its gap with that may be too wide."]}, "run_times": {"this_property": ["r²SCAN single point (23 atoms, 20 k-points): 19 s on 4 vCPUs (Intel Xeon 6975P-C).", "r²SCAN single point (23 atoms, 60 k-points): 12 s on 16 vCPUs (AMD EPYC).", "r²SCAN single point with band energies, 4 runs (23 atoms, 20 k-points): from 17 s (bands at 29 k-points) to 25 s (bands at 44 k-points) on 16 vCPUs (AMD EPYC), summing to 81 s.", "HSE06 single point with band energies (23 atoms, 20 k-points, bands at 8 k-points): 96 s on 32 vCPUs (Intel Xeon).", "r²SCAN+SOC single point with band energies (23 atoms, 20 k-points, with a search for the band edges over many further k-points): 45 s on 16 vCPUs (AMD EPYC).", "r²SCAN+SOC single point with independent-particle optics (23 atoms, 48 k-points, 384-point k-mesh for the optics, 586 bands): 18 min on 16 vCPUs (AMD EPYC).", "r²SCAN single point with independent-particle optics, 2 runs (23 atoms, 293 bands): 57 s (40 k-points, 20-point k-mesh for the optics, k·p interpolation between the k-points) and 3.9 min (48 k-points, 384-point k-mesh for the optics) on 16 vCPUs.", "Together these used 7.7 vCPU-hours."]}}